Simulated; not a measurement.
{"formula": "Nb5VRu6", "space_group": "Immm", "property": "Bader charges", "method": {"name": "r²SCAN, with Bader's analysis of the density", "program": "our DFT code", "known_error": "In our tests on over 100 crystals, our DFT code's and VASP's mean charges of an element differed by 0.01 e in the median, and by about 0.3 e at most, in perchlorates, where our DFT code's match a calculation with all the electrons."}, "notes": ["Sites are numbered by element in the order of the structure's list, and are given only where an element's atoms differ by 0.05 e or more.", "A Bader charge is not an oxidation state: in a salt it's usually smaller, and in an alloy it also counts how the atoms share the space.", "Our own script averages the atoms' charges, and gives any maximum of the density on a bond between two like atoms of a non-metal or metalloid to those atoms.", "Electrons between the atoms, as in an electride, count as an atom's unless the density has a maximum there."], "structure": {"cell": {"a": 4.291, "b": 6.862, "c": 12.504}, "sites": [["Nb", "2a", 0, 0, 0], ["Nb", "4i", 0, 0, 0.3177], ["Nb", "4j", 0.5, 0, 0.141], ["V", "2d", 0.5, 0, 0.5], ["Ru", "4h", 0, 0.2076, 0.5], ["Ru", "8l", 0, 0.2774, 0.165]], "relaxed_in": "r²SCAN", "starting_structure": "a calculated one from the Alexandria database"}, "values": {"mean_charges_e": {"Nb": 1.07, "V": 1.15, "Ru": -1.09}, "charges_of_unlike_sites_e": {"Nb1": 0.83, "Nb2": 1.22, "Nb3": 1.05}, "mean_basin_volumes_Å3": {"Nb": 13.3, "V": 9.2, "Ru": 18.0}}, "ground_state": {"method": "r²SCAN", "program": "our DFT code", "energy_above_hull_meV_per_atom": 2, "magnetic_order": "none"}, "run_times": {"this_property": ["Our DFT code, r²SCAN single point with Bader charges (12 atoms, 480 k-points): 51 s on 4 vCPUs (AMD EPYC)."]}}